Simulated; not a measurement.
{"formula": "FeCoB", "space_group": "Pnma", "property": "band gap", "method": {"name": "HSE06, without phonons or spin–orbit coupling", "program": "dft", "known_error": "In our tests HSE06 closed several narrow gaps, of up to 0.3 eV, and an optical one of 0.75 eV. A zero can also be false where the real crystal has a lower symmetry."}, "notes": ["The remaining notes are on the crystal's structure and ground state.", "r²SCAN puts the magnetic metals Cr, Fe and Co too low in energy beside many of their compounds, so one that has been made can seem unstable, most of all where that element is among its competing phases.", "r²SCAN can give a metal moments that are too large, or that the real one lacks, and can choose the wrong order."], "caution": "The crystal's structure or ground state is in some doubt; see the notes after the results.", "structure": {"cell": {"a": 5.367, "b": 3.189, "c": 6.348}, "sites": [["Fe", "4c", 0.0248, 0.25, 0.1771], ["Co", "4c", 0.1551, 0.25, 0.5614], ["B", "4c", 0.2748, 0.25, 0.8709]], "relaxed_in": "r²SCAN", "starting_structure": "a calculated one from the Open Quantum Materials Database"}, "values": {"band_gap_eV": 0.0}, "ground_state": {"method": "r²SCAN", "program": "dft", "energy_above_hull_meV_per_atom": 61, "band_gap_eV": 0.0, "magnetic_order": "ferromagnetic"}, "notes_on_the_results": {"notes": ["Neither spin has a gap at the Fermi level in HSE06.", "The remaining notes are on the crystal's structure and ground state.", "Another structure of this formula, one from the Materials Project in space group Fmmm, lies 15 meV per atom below the crystal."]}, "run_times": {"this_property": ["HSE06 single point with band energies (12 atoms, 180 k-points, bands at 13 k-points, spin-polarised): 9.7 min on 16 vCPUs (AMD EPYC).", "HSE06 single point (12 atoms, 180 k-points, spin-polarised): 3.0 min on 16 vCPUs (AMD EPYC).", "Together these used 3.4 vCPU-hours."]}}